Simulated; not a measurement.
{"formula": "Na3Pd3In2", "space_group": "P-62m", "property": "relaxed structure and formation energy", "method": {"name": "r²SCAN", "program": "dft", "known_error": "On alloys and other crystals with few anions or none in our tests, it missed measured formation enthalpies by 0.05 eV per atom and volumes by 1.5% on average. Its competing phases and elements may have used any of our builds. Put on one zero, their energies agreed within 0.13 meV per atom in nine of ten, but about one magnetic run in fifty ended in another state."}, "notes": ["A learned potential took the relaxation's first steps, and DFT finished it. No distortion of lower symmetry was looked for, except any that an order of spins or orbitals brings, so the crystal may be unstable against one.", "The hull is built from a list of measured and predicted phases of these elements, in the same method. Most of those were relaxed by a learned potential and then loosely by DFT, which in a few left the potential's cell as it was.", "In our tests the cohesive energies of 22 transition metals missed by 0.4 eV per atom on average, and a compound carries its elements' errors in proportion.", "The states at the Fermi level are averaged over about 0.1 eV.", "The formation energy is relative to bcc Na, fcc Pd (ferromagnetic in r²SCAN, unlike the real metal; the moments lower that metal by about 10 meV per Pd atom) and tetragonal In.", "Our list of phases has no other structure of this formula, so none was compared."], "structure": {"cell": {"a": 7.846, "c": 2.964}, "sites": [["Na", "3f", 0.2397, 0, 0], ["Pd", "3g", 0.5909, 0, 0.5], ["In", "2c", "1/3", "2/3", 0]], "relaxed_in": "r²SCAN", "before_relaxation": {"source": "a calculated one from the Alexandria database", "space_group": "P-62m", "cell": {"a": 7.878, "c": 3.019}, "sites": [["Na", "3f", 0.2379, 0, 0], ["Pd", "3g", 0.5916, 0, 0.5], ["In", "2c", "1/3", "2/3", 0]]}}, "values": {"formation_energy_eV_per_atom": -0.366, "energy_above_hull_meV_per_atom": 28, "cohesive_energy_eV_per_atom": 2.91, "band_gap_eV": 0.0, "states_at_fermi_level_per_eV_per_atom": 0.39, "unenhanced_sommerfeld_coefficient_mJ_per_K2_per_mol_of_atoms": 0.93, "density_g_per_cm3": 6.49, "volume_Å3_per_atom": 19.76, "magnetic_order": "none", "dimensions_of_bonding": 3, "is_polar": false, "nearest_neighbours_Å": {"Pd–In": 2.8, "Na–Na": 2.96}, "neighbours": {"Na": "4 Na (2 at 2.96 and 2 at 3.26 Å), 2 In at 3.05 Å and 6 Pd (2 at 3.13 and 4 at 3.16 Å)", "Pd": "4 In at 2.80 Å, 2 Pd at 2.96 Å and 6 Na (2 at 3.13 and 4 at 3.16 Å)", "In": "6 Pd at 2.80 Å, 2 In at 2.96 Å and 3 Na at 3.05 Å"}, "lowest_mixture_of_other_formulas": [{"formula": "NaPd2In2", "space_group": "P4/mbm", "share_of_atoms": 0.469, "formation_energy_eV_per_atom": -0.523, "structure_is_from": "OQMD"}, {"formula": "Na2Pd3In", "space_group": "P4_332", "share_of_atoms": 0.375, "formation_energy_eV_per_atom": -0.397, "structure_is_from": "our own calculations"}, {"formula": "Na", "share_of_atoms": 0.156}], "energy_above_that_mixture_meV_per_atom": 28}, "notes_on_the_results": {"notes": ["The relaxed crystal is itself among the listed phases, one from Alexandria.", "No lower state came from starting with parallel spins."]}, "run_times": {"relaxation_and_ground_state": ["The learned potential PET-MAD, first guess at the structure, which DFT may not use (8 atoms): 11 s on 4 vCPUs (AMD EPYC).", "r²SCAN single point, 5 runs (8 atoms): from 13 s (300 k-points, light settings) to 31 s (833 k-points) on 4 vCPUs (Intel Xeon), summing to 1.7 min.", "r²SCAN relaxation (8 atoms, 325 k-points, 6 steps): 29 s on 4 vCPUs (Intel Xeon).", "r²SCAN single point with band energies (8 atoms, 325 k-points, bands at 156 k-points): 45 s on 4 vCPUs (Intel Xeon).", "Together these used 12 vCPU-minutes."]}}